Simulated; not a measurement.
{"formula": "Rh5Ir4", "space_group": "I4/mmm", "property": "relaxed structure and formation energy", "method": {"name": "r²SCAN", "program": "our DFT code", "known_error": "On alloys and other crystals with few anions or none in our tests, it missed measured formation enthalpies by 0.05 eV per atom and volumes by 1.5% on average. Its competing phases and elements may have used any of our builds. Put on one zero, their energies agreed within 0.13 meV per atom in nine of ten, but about one magnetic run in fifty ended in another state."}, "notes": ["A learned potential took the relaxation's first steps, and DFT finished it. No distortion of lower symmetry was looked for, except any that an order of spins or orbitals brings, so the crystal may be unstable against one.", "The values with spin–orbit coupling rest on a further run, with no atom moved. All the others leave it out. In our tests on six compounds, our DFT code and VASP differed by 0.01 eV per atom on average in the coupling's effect on the formation energy.", "The hull is built from a list of measured and predicted phases of these elements, in the same method. Most of those were relaxed by a learned potential and then loosely by DFT, which in a few left the potential's cell as it was.", "In our tests the cohesive energies of 22 transition metals missed by 0.4 eV per atom on average, and a compound carries its elements' errors in proportion.", "The states at the Fermi level are averaged over about 0.1 eV.", "A label such as Rh1 counts that element's sites, in the structure's order.", "The formation energy is relative to fcc Rh and fcc Ir."], "structure": {"cell": {"a": 8.104, "c": 3.819}, "sites": [["Rh", "2a", 0, 0, 0], ["Rh", "8h", 0.3326, 0.3326, 0], ["Ir", "8i", 0.3357, 0, 0]], "relaxed_in": "r²SCAN", "before_relaxation": {"source": "a calculated one from the Alexandria database", "space_group": "I4/mmm", "cell": {"a": 8.172, "c": 3.861}, "sites": [["Rh", "2a", 0, 0, 0], ["Rh", "8h", 0.3326, 0.3326, 0], ["Ir", "8i", 0.336, 0, 0]]}}, "values": {"formation_energy_eV_per_atom": -0.022, "energy_above_hull_meV_per_atom": 5, "cohesive_energy_eV_per_atom": 6.21, "band_gap_eV": 0.0, "states_at_fermi_level_per_eV_per_atom": 0.95, "unenhanced_sommerfeld_coefficient_mJ_per_K2_per_mol_of_atoms": 2.23, "density_g_per_cm3": 16.99, "volume_Å3_per_atom": 13.93, "magnetic_order": "none", "formation_energy_with_spin_orbit_eV_per_atom": -0.033, "band_gap_with_spin_orbit_eV": 0.0, "states_at_fermi_level_with_spin_orbit_per_eV_per_atom": 0.93, "dimensions_of_bonding": 3, "is_polar": false, "nearest_neighbours_Å": {"Ir–Ir": 2.66, "Rh–Rh": 2.69}, "neighbours": {"Rh1": "8 Rh at 2.71 Å and 4 Ir at 2.72 Å [cuboctahedron]", "Rh2": "6 Rh (2 at 2.69 and 4 at 2.71 Å) and 6 Ir (2 at 2.70 and 4 at 2.71 Å) [cuboctahedron]", "Ir": "5 Ir (1 at 2.66 and 4 at 2.68 Å) and 7 Rh (2 at 2.70, 4 at 2.71 and 1 at 2.72 Å) [cuboctahedron]"}, "lowest_mixture_of_other_formulas": [{"formula": "Rh2Ir", "space_group": "Immm", "share_of_atoms": 0.5, "formation_energy_eV_per_atom": -0.025, "structure_is_from": "Alexandria"}, {"formula": "Rh4Ir5", "space_group": "I4/mmm", "share_of_atoms": 0.5, "formation_energy_eV_per_atom": -0.028, "structure_is_from": "OQMD"}], "energy_above_that_mixture_meV_per_atom": 5}, "notes_on_the_results": {"notes": ["Another structure of this formula, one from our own calculations in space group P-1, lies 2 meV per atom below the crystal, which counts as a tie, and has nearly the same volume.", "The relaxed crystal is itself among the listed phases, one from Alexandria.", "No lower state came from starting with parallel or opposed spins."]}, "run_times": {"relaxation_and_ground_state": ["The learned potential PET-MAD, first guess at the structure, which DFT may not use (9 atoms): 12 s on 4 vCPUs (AMD EPYC).", "Our DFT code, r²SCAN single point, 16 runs: from 9 s (9 atoms, 320 k-points, light settings) to 35 s (18 atoms, 160 k-points, spin-polarised, light settings) on 4 vCPUs (AMD EPYC), summing to 5.1 min.", "Our DFT code, r²SCAN single point (9 atoms, 320 k-points, spin-polarised, light settings): 19 s on 16 vCPUs (AMD EPYC).", "Our DFT code, r²SCAN relaxation (9 atoms, 320 k-points, 6 steps): 20 s on 4 vCPUs (AMD EPYC).", "Our DFT code, r²SCAN single point with band energies (9 atoms, 360 k-points, bands at 159 k-points): 27 s on 4 vCPUs (AMD EPYC).", "Our DFT code, r²SCAN single point with density of states (9 atoms, 192 k-points, 1,536-point k-mesh for the density of states): 21 s on 4 vCPUs (AMD EPYC).", "Our DFT code, r²SCAN+SOC single point with density of states (9 atoms, 192 k-points, 1,536-point k-mesh for the density of states): 26 s on 16 vCPUs (AMD EPYC).", "Together these used 38 vCPU-minutes."]}}